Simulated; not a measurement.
{"formula": "C11H11N3S2", "space_group": "P-1", "property": "band gap under pressure", "method": {"name": "r²SCAN+rVV10, from cells of slightly less and more volume with the shape and atoms relaxed, at 0 K", "program": "dft", "known_error": "In our tests of r²SCAN on nine mostly stiff crystals without moments, the gap's dE/d ln V was on average 1.0 eV from the measured one and its dE/dP 7 meV per GPa, though a soft crystal's error per GPa can be many times that."}, "notes": ["Its molecules, chains or layers are only weakly bound to one another, so the modulus, and any slope per GPa, is rough.", "The remaining notes are on the crystal's structure and ground state.", "In a crystal of molecules, the gap in r²SCAN+rVV10 was typically 35 to 45% narrower than by G₀W₀ in our tests."], "structure": {"cell": {"a": 5.649, "b": 8.684, "c": 11.762, "alpha": 105.93, "beta": 95.56, "gamma": 94.67}, "sites": [["C", "2i", 0.0085, 0.1981, 0.1278], ["C", "2i", 0.072, 0.2934, 0.4979], ["C", "2i", 0.1009, 0.7728, 0.3395], ["C", "2i", 0.0816, 0.1321, 0.6722], ["C", "2i", 0.1046, 0.6922, 0.4267], ["C", "2i", 0.2361, 0.0288, 0.8371], ["C", "2i", 0.2555, 0.1997, 0.5113], ["C", "2i", 0.2618, 0.1193, 0.5983], ["C", "2i", 0.2921, 0.4241, 0.1307], ["C", "2i", 0.3543, 0.3426, 0.2107], ["C", "2i", 0.4262, 0.6172, 0.7013], ["H", "2i", 0.092, 0.0345, 0.2545], ["H", "2i", 0.0665, 0.3533, 0.4282], ["H", "2i", 0.24, 0.7642, 0.2815], ["H", "2i", 0.2478, 0.6189, 0.4354], ["H", "2i", 0.3122, 0.9155, 0.9652], ["H", "2i", 0.2998, 0.5284, 0.72], ["H", "2i", 0.4014, 0.0436, 0.6074], ["H", "2i", 0.3392, 0.7251, 0.7016], ["H", "2i", 0.39, 0.5275, 0.1156], ["H", "2i", 0.3923, 0.1868, 0.4517], ["H", "2i", 0.4703, 0.567, 0.6108], ["N", "2i", 0.0655, 0.0379, 0.7527], ["N", "2i", 0.192, 0.214, 0.2084], ["N", "2i", 0.1851, 0.9175, 0.8967], ["S", "2i", 0.0205, 0.3402, 0.0488], ["S", "2i", 0.501, 0.1452, 0.8752]], "relaxed_in": "r²SCAN+rVV10", "starting_structure": "a measured one from the Crystallography Open Database"}, "values": {"gap_slope_with_pressure_meV_per_GPa": -101, "gap_slope_with_log_volume_eV": 1.21, "least_direct_gap_slope_with_log_volume_eV": 1.22, "hydrostatic_bulk_modulus_GPa": 11.9}, "ground_state": {"method": "r²SCAN+rVV10", "program": "dft", "energy_above_hull_meV_per_atom": 190, "band_gap_eV": 2.96, "magnetic_order": "none"}, "notes_on_the_results": {"notes": ["With 2% less and more volume (steps of 0.02 in ln V), and the shape and atoms relaxed, the pressure changes by +0.26 and −0.22 GPa, which is a bulk modulus of 11.9 GPa. Each 1% of volume changes a by 0.44%, b by 0.23% and c by 0.32%, and the angles too.", "The r²SCAN+rVV10 gap changes by −25 meV when squeezed and by +23 meV when stretched, so dE/d ln V is 1.21 eV and dE/dP is −101.0 meV per GPa.", "The least direct gap changes by −25 meV when squeezed and by +24 meV when stretched, so its dE/d ln V is 1.22 eV and its dE/dP is −102.0 meV per GPa.", "The remaining notes are on the crystal's structure and ground state.", "Its volume ends 7% smaller than in the measured structure from which it began. The calculation leaves out thermal and zero-point expansion."]}, "run_times": {"this_property": ["r²SCAN+rVV10 relaxation in a fixed cell, 11 runs (54 atoms, 84 k-points): from 35 s (1 step) to 2.1 min (9 steps) on 16 vCPUs (Intel Xeon), summing to 14 min.", "r²SCAN+rVV10 single point with band energies, 3 runs (54 atoms, 20 k-points): from 16 s to 25 s (both of those: bands at 37 k-points) on 16 vCPUs (Intel Xeon), summing to 59 s.", "Together these used 3.9 vCPU-hours."]}}